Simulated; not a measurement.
{"formula": "CaSi", "space_group": "Cmcm", "property": "surface energy and work function", "of": {"face": "(0 0 1)", "termination": "CaSi, with CaSi at 1.95 Å beneath it as cut"}, "method": {"name": "r²SCAN on a slab", "program": "dft", "known_error": "In our r²SCAN tests, work functions were 0.2 eV too low on average and up to 0.7 (37 faces of 16 crystals), and five elements' mean surface energies within 21% of measurement; compounds' are untested."}, "notes": ["The surface stress is rough: in our test on one face of a metal, it went from 0.8 to 1.9 N/m with the mesh and the thickness.", "The slab is bare and stoichiometric. A learned potential (PET-OMat) chose its cut and starting positions, from which r²SCAN relaxed it. A reconstruction may have been missed, and no other thickness was tried."], "structure": {"cell": {"a": 4.546, "b": 10.69, "c": 3.902}, "sites": [["Ca", "4c", 0, 0.1383, 0.25], ["Si", "4c", 0, 0.4313, 0.25]], "relaxed_in": "r²SCAN", "starting_structure": "a measured one from the Crystallography Open Database", "slab": {"atoms": 16, "thickness_A": 15.6, "surface_cell": {"a": 4.55, "b": 5.81, "gamma": 67.0}}}, "values": {"surface_energy_J_per_m2": 0.78, "work_function_eV": 3.18, "tensile_surface_stress_averaged_over_directions_N_per_m": 1.8, "outer_atoms_move_out_from_slab_middle_A": {"Ca": 0.24, "Si": 0.07}}, "ground_state": {"method": "r²SCAN", "program": "dft", "energy_above_hull_meV_per_atom": 0, "magnetic_order": "none"}, "notes_on_the_results": {"notes": ["The cut breaks 16.5 Ca–Si (3.09 Å), 12.3 Ca–Ca (3.54 to 3.83 Å) and 4.1 Si–Si (2.44 Å) bonds per nm², for the two new faces together.", "Another cut of this face gives 0.91 J/m²."]}, "run_times": {"this_property": ["The learned potential PET-OMat, first guess at the structure, which DFT may not use (4 atoms): 6 s on 4 vCPUs (Intel Xeon).", "The learned potential PET-OMat, screening and relaxations of candidate slabs, 3 runs (at most 112 atoms): from 30 s (1 face) to 68 s (12 faces) on 16 vCPUs (AMD EPYC), summing to 2.1 min.", "r²SCAN relaxation in a fixed cell (12 atoms, 80 k-points, cell with vacuum, 4 steps): 29 s on 4 vCPUs (Intel Xeon 6975P-C).", "r²SCAN relaxation in a fixed cell, 3 runs (cell with vacuum): from 14 s (16 atoms, 70 k-points, 4 steps) to 95 s (32 atoms, 35 k-points, 5 steps) on 16 vCPUs (AMD EPYC), summing to 2.1 min.", "r²SCAN single point, 4 runs: from 16 s (4 atoms, 2,448 k-points) to 41 s (4 atoms, 2,184 k-points) on 4 vCPUs, summing to 1.8 min.", "r²SCAN single point, 4 runs: from 12 s (8 atoms, 1,190 k-points) to 93 s (32 atoms, 70 k-points, cell with vacuum) on 16 vCPUs (AMD EPYC), summing to 2.4 min.", "Together these used 1.9 vCPU-hours.", "These runs were for 4 cuts of its faces together."]}}